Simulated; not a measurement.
{"title": "The binding of W–H pairs in Mo", "host": {"structure": "body-centred cubic", "space_group": "Im-3m (229)", "sites_in_the_supercell": 108, "its_shortest_side_Å": 13.4}, "method": "Plane-wave PAW DFT in VASP 6.6.1, at 0 K and with no zero-point energy, in one periodic supercell of the ideal crystal. The learned potential PET-MAD proposed starts, and r²SCAN relaxed them. PBEsol and RPBE are single points on those structures, scaled to each one's own volume, and might themselves prefer others. All three share r²SCAN's corrections for a denser k-mesh and for elastic images. Relaxations were at a fixed lattice, at 420 eV on a 2×2×2 Γ-centred mesh. The pairs' began shaken, and any symmetry that they nearly ended with was then made exact. The guests' values are from final single points at 500 eV, on a 3×3×3 Γ-centred mesh, with Gaussian smearing of 0.2 eV extrapolated to none. The denser mesh is 5×5×5 Γ-centred, with r²SCAN's density held, so VASP warns of its stress and forces, which aren't used. The potential relaxed 38 placings of the pair, and r²SCAN 5 of those: the nearest few, and the potential's lowest. So a lower form, or a bound one further apart, can have been missed. Sites are compared without the correction for images, with a replaced atom going to the bulk. Alone, W was first relaxed without spin, and then given a starting moment in the final point. No lone moment over 0.15 μB lasted, and the pairs ran without spin. A run with spin began with a few cycles of PBEsol+U, which aren't meant to converge, so that its moments started full. No value has a U.", "definitions": "A binding energy is the total energy of the two lone guests' cells, less that of the pair's cell and the perfect one, so it's positive where they attract. It's corrected for each cell's elastic energy with its periodic images, by point dipoles in an anisotropic continuum, from r²SCAN's stresses and stiffness in all three methods. Each guest is on the site that r²SCAN found lowest for it alone, of those listed as tried, and may shift in a pair. Only the lowest place of each sort is given, and another, such as a second kind of void, can lie within 0.03 eV. The host lacks only the atoms that the guests replace. No further vacancy, antisite or third guest takes part, and nothing precipitates, though any of those may lie far lower. Spins are collinear, with no spin–orbit coupling. A relaxation volume is that by which the free crystal would swell, and a moment is that in the atom's own sphere. A guest's neighbours are the host's atoms up to 0.35 Å beyond its nearest. A lone guest's offset of under 0.1 Å from its site may only be left from a shaken start.", "lab_check": "Pairs of a substitutional and an interstitial guest missed our mark against measurements. For O with Ti, V and Ta in Nb, r²SCAN binds too weakly by 0.19, 0.14 and 0.24 eV (27, 25 and 80%), so its mean error is 37% of their mean binding, where the mark was 30%. The signs and the order are right. Those measurements (Lauf and Altstetter, Acta Metall. 27, 1979) rest on a model of trapping in alloys of a few per cent. No other host, and no interstitial but O, was checked.", "known_errors": "The cell's size is probably the largest error. Going from 108 to 256 atoms moved r²SCAN's binding energy of the closest pair by 0.004 eV (2%) for Al–Al in Cu and 0.005 (10%) for Cu–Cu in Al, but by 0.08 (48%) for Ti–O in Al, whose greatest fell by 0.06 (60%). So one of under about 0.1 eV may be the cell's, even where the methods agree. Relaxing at the coarser settings can leave 0.02 eV, which is 20% of a weak binding of 0.1 eV. In five cases, denser meshes moved r²SCAN's by up to 0.024 eV (at most 14% of a case's largest), and the other two methods', with the shared correction, by up to 0.04 (at most 42%). In two, a higher cutoff with harder datasets moved them by up to 0.008 eV (5%). Those tests moved a lone guest's relaxation volume by up to 1.3 Å³ (20%). A harder search with the same potential, from another seed, found no lower pair in 6 of 6 cases. All these tests were in Al or Cu, but for one of the self-consistent mesh in Mo. Halving the smearing moves a binding energy by 0.005 eV on average (5% of a weak one), and by up to 0.025. No second code has repeated these values.", "host's_volume_per_atom_Å³": {"r²SCAN": 15.7, "PBEsol": 15.36, "RPBE": 16.04}, "lone_guests_in_r²SCAN": {"W": {"site": "in place of Mo", "neighbours_Å": "8 Mo at 2.73", "off_its_site_Å": 0.0, "Bader_charge": -0.18, "moment_μB": 0.0, "relaxation_volume_Å³": 0.3, "principal_elastic_dipoles_eV": [0.5, 0.5, 0.5]}, "H": {"site": "between the sites", "other_sites_tried_eV_above_it": {"off-centre in a vacancy of Mo": 2.04}, "neighbours_Å": "4 Mo at 1.84", "Bader_charge": -0.53, "relaxation_volume_Å³": 3.1, "principal_elastic_dipoles_eV": [4.8, 5.4, 5.4]}}, "pairs": [{"distance_Å": 1.84, "binding_energy_eV": {"r²SCAN": -0.07, "PBEsol": -0.07, "RPBE": -0.07}, "of_which_the_corrections_eV": {"for_images": 0.001, "to_the_densest_mesh": -0.003}, "r²SCAN": {"shared_neighbours": 2, "change_in_relaxation_volume_Å³": 0.0, "host's_largest_move_Å": 0.08, "W": {"neighbours_Å": "2 Mo at 2.69, 2 Mo at 2.72, 2 Mo at 2.76, 2 Mo at 2.84", "off_its_site_Å": 0.07, "Bader_charge": -0.06}, "H": {"neighbours_Å": "2 Mo at 1.83, 1 Mo at 1.84", "Bader_charge": -0.53}}}, {"distance_Å": 2.88, "binding_energy_eV": {"r²SCAN": -0.015, "PBEsol": -0.013, "RPBE": -0.014}, "of_which_the_corrections_eV": {"for_images": 0.001, "to_the_densest_mesh": -0.001}, "r²SCAN": {"shared_neighbours": 2, "change_in_relaxation_volume_Å³": 0.0, "host's_largest_move_Å": 0.08, "W": {"neighbours_Å": "2 Mo at 2.72, 4 Mo at 2.74, 2 Mo at 2.76", "off_its_site_Å": 0.02, "Bader_charge": -0.16}, "H": {"neighbours_Å": "1 Mo at 1.83, 3 Mo at 1.84", "Bader_charge": -0.52}}}, {"distance_Å": 3.62, "binding_energy_eV": {"r²SCAN": -0.002, "PBEsol": -0.002, "RPBE": -0.001}, "of_which_the_corrections_eV": {"for_images": 0.001, "to_the_densest_mesh": -0.001}, "r²SCAN": {"shared_neighbours": 1, "change_in_relaxation_volume_Å³": 0.0, "host's_largest_move_Å": 0.08, "W": {"neighbours_Å": "1 Mo at 2.72, 3 Mo at 2.73, 4 Mo at 2.74", "off_its_site_Å": 0.0, "Bader_charge": -0.17}, "H": {"neighbours_Å": "2 Mo at 1.83, 2 Mo at 1.84", "Bader_charge": -0.53}}}, {"distance_Å": 4.8, "binding_energy_eV": {"r²SCAN": 0.003, "PBEsol": 0.001, "RPBE": 0.003}, "of_which_the_corrections_eV": {"for_images": 0.001, "to_the_densest_mesh": -0.001}, "r²SCAN": {"shared_neighbours": 0, "change_in_relaxation_volume_Å³": 0.0, "host's_largest_move_Å": 0.08, "W": {"neighbours_Å": "4 Mo at 2.73, 4 Mo at 2.74", "off_its_site_Å": 0.01, "Bader_charge": -0.16}, "H": {"neighbours_Å": "2 Mo at 1.83, 2 Mo at 1.84", "Bader_charge": -0.53}}}, {"distance_Å": 5.3, "binding_energy_eV": {"r²SCAN": 0.002, "PBEsol": 0.001, "RPBE": 0.002}, "of_which_the_corrections_eV": {"for_images": 0.001, "to_the_densest_mesh": -0.001}, "r²SCAN": {"shared_neighbours": 0, "change_in_relaxation_volume_Å³": 0.0, "host's_largest_move_Å": 0.07, "W": {"neighbours_Å": "1 Mo at 2.72, 5 Mo at 2.73, 2 Mo at 2.74", "off_its_site_Å": 0.0, "Bader_charge": -0.17}, "H": {"neighbours_Å": "2 Mo at 1.83, 2 Mo at 1.84", "Bader_charge": -0.53}}}], "greatest_binding_energy_of_these_eV": {"r²SCAN": 0.003, "PBEsol": 0.001, "RPBE": 0.003}, "the_methods'_agreement": {"the_closest_form": "repels in r²SCAN, PBEsol and RPBE", "each_method's_lowest_form": "is within 0.02 eV of no binding in r²SCAN, PBEsol and RPBE", "methods_that_prefer_another_form_than_r²SCAN's_by_over_0.02_eV": "none"}, "atoms_near_r²SCAN's_lowest_pair_Å": "W 0.00 0.00 0.00; H -0.78 -4.74 0.00; Mo 0.03 -3.10 0.00; Mo 0.03 -6.38 0.00; Mo -1.61 -4.74 1.64; Mo -1.61 -4.74 -1.64; Mo 1.58 1.57 1.58; Mo 1.58 1.57 -1.58; Mo -1.58 1.57 1.58; Mo -1.58 1.57 -1.58; Mo 1.58 -1.58 -1.58; Mo 1.58 -1.58 1.58; Mo -1.58 -1.58 1.58; Mo -1.58 -1.58 -1.58; Mo 1.59 -4.74 1.59; Mo 1.59 -4.74 -1.59; Mo -3.17 -3.15 0.00; Mo -3.17 -6.33 0.00; Mo 0.00 3.15 0.00; Mo -3.15 -0.01 0.00; Mo 0.00 -0.01 3.15; Mo 0.00 -0.01 -3.15; Mo 3.15 -0.01 0.00", "run_times": ["a reference's energy against its size, by r²SCAN in VASP (1 atoms): 62 s on 32 vCPUs (AMD EPYC).", "a reference's energy against its size, by PBEsol in VASP (1 atoms): 46 s on 32 vCPUs (AMD EPYC).", "a reference's energy against its size, by RPBE in VASP (1 atoms): 48 s on 32 vCPUs (AMD EPYC).", "a relaxation by r²SCAN at the quick settings, in VASP, 11 runs (108 to 109 atoms): 2,053 to 5,949 s each on 32 vCPUs (AMD EPYC, Intel Xeon).", "the strained host, for its stiffness, by r²SCAN in VASP, 6 runs (1 atoms): 311 to 1,766 s each on 32 vCPUs (AMD EPYC).", "tests of the perfect cell for a distortion and a moment, by r²SCAN in VASP (108 atoms): 12,443 s on 32 vCPUs (AMD EPYC).", "a single point by r²SCAN at the final settings, and on a denser mesh with its density held, in VASP, 9 runs (108 to 109 atoms): 4,574 to 18,917 s each on 32 vCPUs (AMD EPYC, Intel Xeon).", "a search with the learned potential PET-MAD, 6 runs: 50 to 101 s each on 8 vCPUs (AMD EPYC, Intel Xeon).", "a single point by PBEsol at the final settings, in VASP, 8 runs (108 to 109 atoms): 766 to 2,565 s each on 32 vCPUs (AMD EPYC, Intel Xeon).", "a single point by RPBE at the final settings, in VASP, 8 runs (108 to 109 atoms): 818 to 3,728 s each on 32 vCPUs (AMD EPYC, Intel Xeon)."]}